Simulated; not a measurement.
{"formula": "ScRh", "space_group": "Pm-3m", "property": "the formation energy and the cohesive energy", "method": {"name": "the RPA on formation and cohesion, starting from the crystal as relaxed in r²SCAN", "program": "VASP 6.6.1", "as_run": ["VASP calculated the energy by the RPA, with exact exchange, on r²SCAN's orbitals, for the structure that r²SCAN relaxed, and moved no atom."], "by_quantity": ["formation energy, cohesive energy: RPA"], "in_general": "Exact exchange plus correlation in the random-phase approximation (RPA), on r²SCAN's orbitals, for the relaxed crystal, its elements and most free atoms, without vibrations. It takes metals and magnets. In our tests it missed 41 measured formation enthalpies by 0.05 eV per atom on average, and r²SCAN by 0.07. Twelve light insulators' cohesive energies were 0.1 to 0.4 eV per atom below the measurements in Goldzak et al. (2022). VASP gives the exchange and correlation energies. In a second check, our DFT code repeats them for the crystal and most elements, but no free atom. Our own scripts combine and extrapolate runs with several cutoffs, k-meshes, boxes and frozen cores.", "caveats": ["The error is judged from the changes with the k-mesh and from tests against a second program. The cohesive energy's error also has an allowance for the free atoms, which is largest, and partly a guess, for an open d shell. Both errors leave out the RPA's own error.", "The RPA's orbitals, r²SCAN's and not PBEsol's, were chosen here partly because they matched measured energies and volumes slightly better, in tests that may have included this crystal."]}, "notes": ["VASP calculated the energy by the RPA, with exact exchange, on r²SCAN's orbitals, for the structure that r²SCAN relaxed, and moved no atom.", "The error is judged from the changes with the k-mesh and from tests against a second program. The cohesive energy's error also has an allowance for the free atoms, which is largest, and partly a guess, for an open d shell. Both errors leave out the RPA's own error. Between two forms of one formula the elements cancel, which usually leaves an error of 0.01 to 0.025 eV per atom. The calculations went as far as 216 k-points for ScRh."], "structure": {"cell": {"a": 3.21}, "sites": [["Sc", "1a", 0, 0, 0], ["Rh", "1b", 0.5, 0.5, 0.5]], "relaxed_in": "r²SCAN", "starting_structure": "a measured one from the Crystallography Open Database"}, "values": {"formation_energy_by_the_RPA_in_eV_per_atom": -1.03, "cohesive_energy_by_the_RPA_in_eV_per_atom": 5.82}, "notes_on_the_results": {"notes": ["Formation energy by the RPA: −1.03 ± 0.04 eV per atom, from hcp Sc (space group P6_3/mmc) and fcc Rh (space group Fm-3m), whose energies were found beforehand. Solid Sc and Rh are as r²SCAN+rVV10 relaxed them.", "r²SCAN itself gives a formation energy of −1.075 eV per atom. From the RPA's forms of the elements, without the false moments that it gives metallic Sc, it would give about −1.09.", "Cohesive energy by the RPA: 5.82 ± 0.19 eV per atom, from free atoms, without zero-point motion. For comparison, it gives 3.9 ± 0.3 for hcp Sc and 5.7 ± 0.3 for fcc Rh, in eV per atom.", "r²SCAN itself gives a cohesive energy of 5.81 eV per atom."], "on_the_method": {"uncertainty_of_the_calculation": {"formation energy": "0.04 eV per atom", "cohesive energy": "0.19 eV per atom"}}}, "run_times": {"this_calculation": ["Choice of k-meshes: 1 s on 4 vCPUs (AMD EPYC).", "VASP, r²SCAN ground state (2 atoms, 18×18×18 k-mesh): 46 s on 16 vCPUs (AMD EPYC).", "VASP, RPA@r²SCAN total energy with its ground state (2 atoms, 4×4×4 k-mesh, 460 eV cutoff, all bands, 307 eV response cutoff): 3.8 min on 16 vCPUs (AMD EPYC).", "VASP, RPA@r²SCAN total energy at reduced cutoffs with its ground state, 3 runs (2 atoms, 380 eV cutoff, bands to 215 eV, 147 eV response cutoff): from 51 s (4×4×4 k-mesh) to 4.6 min (6×6×6 k-mesh) on 16 vCPUs, summing to 7.0 min.", "Together these used 3.1 vCPU-hours."]}}